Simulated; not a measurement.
{"formula": "WMo", "space_group": "Fd-3m", "property": "thermal expansion", "method": {"name": "the quasi-harmonic approximation to first order (Grüneisen's relation), by finite displacements in r²SCAN", "program": "The DFT code for the forces and stresses, with our own scripts for the phonons and their sums", "known_error": "In our test of r²SCAN on 24 metals, mostly elements, the mean coefficient near 300 K was typically 10% from the measured one, and nine in ten were within 27%."}, "notes": ["The phonons are frozen waves at 3 special wavevectors, in supercells of up to 16 atoms, with the crystal pulled and pushed by up to 0.8%.", "The modes and the stiffness are kept as at 0 K, so above 300 K a real crystal's coefficient usually rises further than these do.", "The full quasi-harmonic approximation, which lets the crystal soften as it swells and here, as a simplification, takes each frequency as a straight line in the strain, is no surer than the first order.", "In our test, a finer set of wavevectors typically moved the Grüneisen parameter of a group of modes by under 0.1, but by up to 0.4, and its mean frequency by up to 6%.", "The listed modes are at the volume of 0 K, and their Grüneisen parameters are for pressure from all sides. A single mode's is less sure than a group's, above all at a low frequency.", "Left out are defects, melting and other changes of phase, and any anharmonicity beyond the modes' shift with strain.", "A mean coefficient is over the directions, and at one temperature unless a range is named. The bulk moduli are Reuss's bound. Those at 0 and 300 K are the static lattice's at those temperatures' volumes, so they have only the softening that comes from swelling. The modes are grouped by frequency, and their Grüneisen parameters are weighted by heat capacity. Those, the thermal pressures and any compliances are at the volume of 0 K with zero-point motion, and the mean coefficient is the thermal pressure over three times the modulus there.", "Wavevectors q are in the reciprocal axes of the conventional cell.", "The values leave out spin–orbit coupling."], "structure": {"origin_choice": 2, "cell": {"a": 6.32}, "sites": [["W", "8a", 0.125, 0.125, 0.125], ["Mo", "8b", 0.375, 0.375, 0.375]], "relaxed_in": "r²SCAN", "starting_structure": "an ordered model of a disordered alloy, made by putting other elements into a structure from the Materials Project or the Crystallography Open Database and relaxing it with the learned potential PET-OMat"}, "values": {"mean_linear_expansion_at_300_K_1e-6_per_K": 4.6, "mean_linear_expansion_by_temperature_1e-6_per_K": {"100 K": 2.8, "200 K": 4.2, "300 K": 4.6, "400 K": 4.7, "500 K": 4.8, "700 K": 4.9, "1000 K": 4.9, "1300 K": 4.9}, "mean_linear_expansion_from_300_to_1000_K_1e-6_per_K": 4.8, "fully_quasi_harmonic_expansion_at_300_K_1e-6_per_K": 4.7, "mean_gruneisen_parameter_at_300_K": 1.64, "mean_frequency_by_half_of_the_modes_cm-1": {"lower": 142, "upper": 221}, "gruneisen_parameter_by_half_of_the_modes": {"lower": 1.6, "upper": 1.7}, "part_of_mean_expansion_by_half_of_the_modes_1e-6_per_K": {"lower": 2.3, "upper": 2.3}, "thermal_pressure_at_300_K_MPa_per_K": 4.1, "zero_point_swelling_percent_of_volume": 0.2, "volume_at_300_K_Å3_per_atom": 15.85, "density_at_300_K_g_per_cm3": 14.65, "static_bulk_modulus_GPa": 296, "bulk_modulus_at_0_K_GPa": 294, "bulk_modulus_at_300_K_GPa": 291, "heat_capacity_at_constant_pressure_at_300_K_J_per_K_mol_atoms": 23.8, "specific_heat_at_300_K_J_per_g_K": 0.17, "electrons_part_of_heat_capacity_J_per_K_mol_atoms": 0.3, "calculated_wavevectors": [{"at": "q = (1/2, 0, 0)", "percent_of_zone": 25.0, "modes_as_cm-1_and_gruneisen_parameter": [[76, 1.4], [76, 1.4], [138, 1.5], [161, 1.9], [161, 1.9], [177, 1.66], [196, 1.44], [196, 1.44], [202, 1.67], [231, 2.13], [231, 2.13], [241, 1.55]]}, {"at": "q = (1/2, 1/2, 0)", "percent_of_zone": 50.0, "modes_as_cm-1_and_gruneisen_parameter": [[105, 1.5], [115, 1.0], [153, 1.6], [163, 2.2], [165, 1.4], [176, 1.78], [198, 1.59], [205, 1.58], [220, 1.46], [232, 2.1], [237, 1.66], [241, 2.05]]}, {"at": "W", "percent_of_zone": 25.0, "modes_as_cm-1_and_gruneisen_parameter": [[138, 1.4], [138, 1.4], [146, 1.7], [146, 1.7], [154, 1.7], [154, 1.7], [194, 1.21], [194, 1.21], [234, 1.79], [234, 1.79], [244, 1.99], [244, 1.99]]}]}, "ground_state": {"method": "r²SCAN", "program": "dft", "energy_above_hull_meV_per_atom": 7, "magnetic_order": "none"}, "notes_on_the_results": {"notes": ["The wavevectors were chosen by the learned potentials PET-OMAD and PET-MAD, which give 5.2 and 5.3 × 10⁻⁶/K for the mean coefficient, on structures that the potentials relaxed and DFT didn't. In our tests such a set typically missed a denser one's mean coefficient by 1%, and one time in ten by 4%.", "No mode at these wavevectors has a negative Grüneisen parameter.", "In DFT the crystal has no imaginary mode at the wavevectors that were calculated for these numbers, near the volume that zero-point motion gives it. The electrons are smeared by 0.25 eV, which can hide an instability that comes from states near the Fermi level. The crystal is stable throughout the zone in the learned potentials PET-OMAD, PET-MAD and PET-OMat, on structures that the potentials relaxed and DFT didn't.", "A separate calculation of its harmonic spectrum, by frozen waves, found no imaginary mode at its own wavevectors.", "The remaining notes are on the crystal's structure and ground state.", "The crystal lies 7 meV per atom above another structure of this formula, one from OQMD in space group Pm-3m."]}, "run_times": {"this_property": ["The learned potential PET-OMAD, relaxation, and quasi-harmonic phonons in supercells (4-atom unit cell): 31 s on 4 vCPUs (Intel Xeon).", "The learned potential PET-MAD, relaxation, and quasi-harmonic phonons in supercells (4-atom unit cell): 45 s on 4 vCPUs (Intel Xeon).", "The learned potential PET-OMat, relaxation, and quasi-harmonic phonons in supercells (4-atom unit cell): 30 s on 4 vCPUs (Intel Xeon).", "r²SCAN single point, 6 runs (4 atoms, 13×13×13 k-mesh): 7 to 8 s each on 4 vCPUs (AMD EPYC), summing to 45 s.", "r²SCAN single point, 8 runs (16 atoms): from 19 s (108 k-points) to 26 s (150 k-points) on 16 vCPUs, summing to 2.8 min.", "Together these used 55 vCPU-minutes."]}}